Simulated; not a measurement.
{"defect": "a dangling bond on As, backed by two Ga and one As", "place": "1.2 Å into the GaAs from interface 2, the lower As-terminated (001) face of GaAs under Al₂O₃", "stack": "Al₂O₃ on As-terminated GaAs(001)", "series": ["the dangling bonds of one stack, in a stack of Al₂O₃ on As-terminated GaAs(001)"], "model": "The clean cell has 242 atoms and is 11.3 × 11.3 Å in the plane. It repeats 19 Å of GaAs and 12 Å of amorphous Al₂O₃, with no vacuum. The cell is a periodic stack of 19 Å of GaAs(001), at its own r²SCAN lattice in the plane, and 12 Å of amorphous Al₂O₃, of about 3.1 g/cm³. The channel's two faces have 12 As–Al and 4 As–H bonds, and 4 As–As between their own atoms. The film has just enough oxygen to close every shell. The learned potentials NEP89 and PET-MAD melted the film and cooled it over about 110 ps, with restraints that kept the faces' chosen bonds, the layers and a small dipole, and kept it from crystallising. It was chosen from several such quenches for a clean gap and a weak field in the channel, in r²SCAN. r²SCAN made and undid 24 defects in it, to let it settle, and relaxed its atoms and its period. A real interface has many local structures, and this is only one model. Its faces' As was allowed to bond to the film's metal but not to O, which sets a large dipole. Eight As atoms there are threefold. In HSE06 the film's bands, and probably its defects' levels with them, lie 1.0 eV lower against the channel than on a cation-terminated (001) face, and the barrier for electrons is 0.4 eV in place of 1.4. Measured barriers are nearer the latter.", "method": "Plane-wave PAW DFT in our DFT code, with waves that fade out about a cutoff of 510 eV and end at 561, the one k-point (¼, ¼, ¼) and 0.01 eV of Gaussian smearing. The meta-GGA r²SCAN and the screened hybrid HSE06 each relaxed all the atoms, at a fixed lattice. The learned potential PET-MAD, which knows no charge, relaxed 12 starts near this site and proposed 4 forms. Rough neutral single points, and then the relaxed states' orbitals, suggested which charges could be stable with the Fermi level between about -1.6 and 1.8 eV on HSE06's scale below. No charge past ±4 was tried, nor past ±2 in a cell that differs from the clean one only by an O atom or an added H. r²SCAN relaxed the likeliest forms, and some that were built by rule, with the charge +1, 0 or −1. HSE06 relaxed the lowest of them and further starts, with the charge 0 or −1. Each charge's lowest state was then solved again, in every functional, with a free spin and a search for lower electronic states. A charge counts only if it stays at the defect. Its periodic images are removed by this study's own solution of Komsa and Pasquarello's model, with a Gaussian charge and a fitted dipole between layers of calculated permittivity, lined up at the far atoms. As a check, HSE06 relaxed each state again in a cell of twice the area, without that search. A layer's band edges are calculated apart, in the same functional on a k-mesh, and lined up by the potential at its inner atoms. They are the bulk material's, and lack a thin layer's confinement, though a monolayer's are those of the lone sheet. A crystal's have r²SCAN's shift from spin–orbit coupling, which nothing else has, and a glass's lie in the tails of its bands. No energy has vibrations or temperature.", "known_errors": "Against 10 measured levels of dangling bonds at Si and SiC under SiO₂, HSE06 was 0.58 eV off on average (28% of the gap). That failed our check, as it did no better between like cases than predicting no change. On Si its +1/0 levels were on average 0.31 eV too low (28%), and its 0/−1 levels 0.13 eV too high (12%). On SiC those of a C adatom over a second-layer C, which may not be the measured centre, were 2.01 eV too high (62%). Against 46 measured levels of main-group defects in bulk crystals, placed in the middle of such stacks' channels, HSE06 gave a value for 43, and was 0.13 eV off on average (7% of the gap). That missed our marks, but beat predicting no change between like cases. Against 24 measured levels of transition metals placed likewise, HSE06 was 0.18 eV off on average (13% of the gap). That passed our check. Against 9 measured levels in insulators, which are less surely assigned, HSE06 gave a value for 7, and was 0.54 eV off on average (8% of the insulator's calculated gap), mostly too low. That missed our marks, but beat predicting no change between like cases. Against 36 measured valence offsets at insulators, HSE06 was 0.73 eV off on average (36% of their size), mostly too low. That missed our marks, but beat predicting no change between like cases. HSE06's isotropic hyperfine couplings were a median of 22% from 9 measured ones. That missed our marks, but beat predicting no change between like cases. This stack's HSE06 barrier for holes from GaAs into amorphous Al₂O₃, as a mean over its interfaces, is 1.01 eV (36%) over the median of 3 laboratories' measurements, which span 0.7 eV. This stack's HSE06 barrier for electrons from the valence edge of GaAs into amorphous Al₂O₃, as a mean over its interfaces, is 1.87 eV (54%) under the median of 2 laboratories' measurements. A 4×4 k-mesh moved r²SCAN's formation energies of seven defects by up to 0.03 eV (about 1%) in a stack on Si that is 12 Å wide, and a Si vacancy's by 0.18 eV (about 5%) in one of 11 Å. The search for forms had one round unless the method says two, and it can miss a lower one, above all in a glass. After one round, a harder search put some charge over 0.1 eV lower in r²SCAN in 18 of 70 random defects, by 0.55 eV on average (19% of those formation energies) and up to 1.3. After two, a third round did so in 8 of 50 others, by 0.47 eV on average (23% of those formation energies) and up to 1.0. A state with fewer than two unpaired electrons had our DFT code's light search for lower electronic states, and its standard one lowered none of 180 such states. In 139 defects, VASP's r²SCAN levels on the same structures differed by 0.02 eV on average (0.8% of the first layer's HSE06 gap).", "notes": ["It was made by taking an H atom off, so its formation energy counts from the passivated site.", "None of the other charges that were tried gave HSE06 a deep level in that range. This cell can't show a shallow level."], "conventions": "Edges, levels and orbitals count from each functional's own valence edge of GaAs, where that layer comes nearest to the defect. A formation energy has the Fermi level there, and exchanges atoms with H₂ molecules. Atoms keep their numbers in the clean stack. The near atoms' places count from the defect's centre, with z across the layers. Each is at its periodic image nearest that, so a bond may cross the cell's edge. An IAO charge is an atom's charge in our DFT code's intrinsic atomic orbitals.", "the_site_in_the_clean_stack_in_HSE06": {"atoms": [{"atom": "H108", "bonds_angstrom": ["As 1.513"], "iao_charge": -0.04}, {"atom": "As5", "bonds_angstrom": ["H 1.513", "As 2.453", "Ga 2.524", "Ga 2.548"], "bond_angles_degrees": [100.6, 106.7, 107.2, 108.1, 109.6, 122.6], "iao_charge": 0.18}]}, "band_edges_eV": {"HSE06": {"GaAs": {"valence": 0.0, "conduction": 1.25}, "amorphous Al₂O₃": {"valence": -3.65, "conduction": 1.79}}, "HISS": {"GaAs": {"valence": 0.0, "conduction": 1.62}, "amorphous Al₂O₃": {"valence": -4.22, "conduction": 2.28}}, "TASK": {"GaAs": {"valence": 0.0, "conduction": 1.56}, "amorphous Al₂O₃": {"valence": -3.36, "conduction": 2.75}}, "r²SCAN": {"GaAs": {"valence": 0.0, "conduction": 0.85}, "amorphous Al₂O₃": {"valence": -3.06, "conduction": 1.32}}, "G₀W₀ from HSE06, in the bulk crystal, on HSE06's scale, with no like correction to the defect's levels": {"known_error": "G₀W₀'s edges aren't shown to be better than the hybrids'. It has no vertex terms or vibrations, its gap of Si is 1.41 eV, or 26% over the 1.12 measured at room temperature, and a start from r²SCAN made seven crystals' gaps 6 to 15% narrower.", "GaAs": {"valence": -0.58, "conduction": 0.91}}}, "lowest held charges as the Fermi level rises through the gap of GaAs": {"HSE06": ["−1"], "HISS": ["−1"], "TASK": ["−1"], "r²SCAN": ["−1"]}, "charge_states": [{"charge": "−1", "formation_energy_eV": {"HSE06": 0.15, "HISS": 0.39, "r²SCAN": -0.08}, "in_HSE06": {"net_spin_moment_mu_B": 0, "atoms": [{"atom": "As5", "bonds_angstrom": {"Ga14": 2.481, "As4": 2.483, "Ga13": 2.541}, "bond_angles_degrees": [98.6, 102.3, 107.4], "iao_charge": -0.1, "iao_charge_in_the_clean_stack": 0.18}], "largest_move_of_a_host_atom_angstrom": {"within 5 Å": 0.51, "beyond": 0.1}, "included_correction_for_periodic_images_eV": 0.05, "near_atoms_angstrom": {"As5": [0.0, 0.0, 0.0], "Ga14": [1.76, -0.84, 1.53], "As4": [-1.79, -1.7, 0.27], "Ga13": [-1.15, 1.95, 1.16], "Al179": [0.27, -0.06, -3.03], "O235": [-1.55, -0.45, -2.84], "Al211": [2.08, -1.82, -1.79], "O198": [0.42, -2.04, -2.6], "O130": [-0.46, 1.75, -2.81], "O240": [2.16, -0.22, -2.67], "Al224": [-1.89, -2.01, -2.09], "As23": [0.46, -2.33, 2.96], "As18": [-2.52, 0.61, 2.77], "Al209": [-2.22, 1.19, -3.05], "Ga15": [-0.8, -3.68, 1.4], "As8": [3.62, -1.85, 0.13], "As6": [2.91, 2.9, -0.42]}}, "change of HSE06's formation energy in a cell of twice the area, eV": 0.02}], "charges_tried_and_not_held": {"HSE06": {"0": "the charge or a change of bonds went elsewhere in the stack"}, "r²SCAN": {"+1": "a hole lay in the stack's own filled states, wholly or in part", "0": "the charge or a change of bonds went elsewhere in the stack"}}, "agreement_of_the_functionals": {"formation_energies_of_one_sign": "0 of 1"}, "run_times": ["r²SCAN relaxation in our DFT code, 5 runs (241 to 242 atoms): 146 to 766 s each on 16 vCPUs (AMD EPYC, Intel Xeon).", "search of the defect's forms with the learned potential PET-MAD (241 atoms): 129 s on 16 vCPUs (Intel Xeon).", "r²SCAN single point with a search for lower states in our DFT code, 2 runs (241 to 242 atoms): 100 to 229 s each on 32 vCPUs (AMD EPYC, AMD EPYC 9755).", "r²SCAN rough single points on the proposed forms in our DFT code (241 atoms): 134 s on 16 vCPUs (AMD EPYC).", "r²SCAN relaxation in our DFT code (241 atoms): 24 s on one H100.", "HSE06 relaxation in our DFT code, 2 runs (242 to 484 atoms): 32 to 51 s each on one H200.", "HSE06 single point with a search for lower states in our DFT code (242 atoms): 48 s on one H200.", "HSE06 relaxation in our DFT code, 2 runs (241 atoms): 460 to 2,180 s each on 32 vCPUs (AMD EPYC 9755, Intel Xeon).", "HSE06 relaxation in our DFT code, 2 runs (241 to 483 atoms): 36 to 56 s each on one H100.", "HSE06 single point with a search for lower states in our DFT code (241 atoms): 1,109 s on 32 vCPUs (Intel Xeon).", "HISS single point with a search for lower states in our DFT code (241 atoms): 62 s on one H100.", "HISS single point with a search for lower states in our DFT code (242 atoms): 74 s on one H200.", "TASK single point with a search for lower states in our DFT code (241 atoms): 14 s on one H100.", "TASK single point with a search for lower states in our DFT code (242 atoms): 99 s on 32 vCPUs (AMD EPYC)."]}